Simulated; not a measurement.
{"fragment": "HI", "formula": "HI", "face": "CsCl-type RuSi(110)", "about": "Part of a network of reactions for the thermal atomic layer deposition of RuSi on itself. The slab was cut from the crystal at rev-vdW-DF2's lattice (a = 2.931 Å), and is 6.3 Å thick, with its lowest 50% of atoms held and Ru and Si outermost. In rev-vdW-DF2 it had the lowest surface energy of 8 endings of 5 low-index faces that aren't polar, each in its smallest cell, at chemical potentials midway between those of the film's equilibria with its two neighbouring solids. In rev-vdW-DF2's tests of this slab with Cl, CO and an adatom, a finer k-mesh than the energies' moved an energy of adsorption by up to 0.03 eV (1.5%), a wider cell (where the site was the same) by 0.02 eV (1.1%), and more held layers by 0.04 eV (2.2%), where the percentages are of those energies' mean size. The film is taken to be this form of the crystal, though it may grow in another, or be amorphous.", "method": "Plane-wave PAW DFT. rev-vdW-DF2 made the structures and vibrations, from starts that learned potentials proposed, and r²SCAN+rVV10, optB88-vdW and RPBE are single points on those structures. optB88-vdW is close kin to rev-vdW-DF2, so their agreement shows little, and RPBE has no dispersion, so it binds large fragments too weakly. A star marks what is adsorbed. Each fragment is alone in its cell on a clean face, where a film that grows is crowded and rough. Energies are electronic, with no zero-point energy unless they say so. The slab is Ru32Si32, with its lowest 32 atoms held, in a cell of 0.97 nm² by 22.5 Å, with a dipole correction. Its k-mesh is 2×2 shifted for structures and 3×3 for energies, which are extrapolated from a Gaussian smearing of 0.2 eV. Each energy had a search for lower electronic states. rev-vdW-DF2's also tested for a magnet, and the other methods have spin only where it found one. Free molecules and solids were relaxed in rev-vdW-DF2 too, in cells and meshes of their own, and each method has one cutoff for them and the slab. Atoms count as bonded within 1.22 times the sum of their covalent radii plus 0.1 Å, and hollows of different stacking aren't told apart. Wavenumbers are with the slab held still, so by the reduced mass the stretch of a bond to one of its atoms is too low, by up to about half where that atom is much the lighter.", "search": "The learned potential PET-MAD relaxed 32 starts, which were made by docking it at random sites. It then tried 16 changes to the lowest. Another learned potential relaxed 48 more starts. DFT relaxed 3 of the proposed structures.", "known_errors": ["Against 9 binding energies of H, O and small molecules on Ru, Rh and Ir, derived from measurements, the mean absolute error was 0.33 eV (29% of the mean size) in rev-vdW-DF2, 0.49 (43%) in r²SCAN+rVV10, 0.33 (29%) in optB88-vdW and 0.29 (25%) in RPBE. In rev-vdW-DF2, all of them were too strong. RPBE's error is mostly that of NH₃ and two alkanes, which it binds too weakly or not at all. In rev-vdW-DF2, 7 differences between them of over 0.2 eV (0.61 on average) were 25% off, and 100% had the right sign. So rev-vdW-DF2 missed our pass mark (0.2 eV and 25%, with differences under 50% off and 85% right in sign). Trends between faces are barely tested. No measured case had a halogen, a precursor or a large ligand, or was on Mo or a compound.", "A random 75 early fragments were searched again, about three times as hard and from another seed. In rev-vdW-DF2 that found a state over 0.1 eV lower (3% of a mean formation energy) in 6 of them, by at most 0.8 eV. The larger ones among them had had about 50 to 65 starts on PET-MAD, where later ones have 112."], "first_starts_that_became_something_else_on_PET-MAD": {"H* + I*": 26}, "adsorption_energy_eV": {"reaction": "HI(g) → HI*", "rev-vdW-DF2": -0.56, "r²SCAN+rVV10": -0.65, "optB88-vdW": -0.55, "RPBE": -0.01, "range": "0.64 eV, 145% of their mean size (0.10 eV without RPBE)", "signs": "too near zero to tell"}, "desorption": {"about": "Whole, by detailed balance with an ideal gas, assuming that every collision sticks with no barrier, on 15 sites a nm². It may react sooner. The adsorbate's atoms vibrate harmonically on a rigid slab, with imaginary modes and those under 50 cm⁻¹ raised to that, which understates the entropy of what is loosely bound.", "°C": [200, 300, 400], "rev-vdW-DF2_zero_point_change_on_adsorbing_eV": 0.03, "free_energy_of_adsorption_at_10_Pa_eV": {"rev-vdW-DF2": [0.51, 0.72, 0.93], "r²SCAN+rVV10": [0.42, 0.63, 0.85], "optB88-vdW": [0.52, 0.74, 0.95]}, "log10_rate_constant_per_s": {"rev-vdW-DF2": [9.2, 10.1, 10.7], "r²SCAN+rVV10": [8.3, 9.4, 10.1], "optB88-vdW": [9.4, 10.3, 10.9], "range": [1.1, 0.9, 0.8]}, "unbound_at_this_structure_or_too_weakly_bound_for_a_rate_in": ["RPBE"]}, "in_rev-vdW-DF2": {"bonded": "I to 1 Ru", "bonds_to_the_slab_Å": {"I1–Ru(s)": [2.75]}, "own_bonds_Å": {"I1–H2": 1.65}, "bader_charge_e": 0.14, "bader_charges_e": {"I1": 0.19, "H2": -0.05}, "work_function_eV": {"clean": 5.14, "with_it": 4.49}, "d_band_centre_of_the_bonded_atoms_when_clean_eV": -1.33, "largest_move_of_a_slab_atom_Å": 0.11, "wavenumbers_cm-1": "31 32 91 130 439 2018", "structure_Å": "I1 0.00 0.00 2.71; H2 1.31 -0.94 3.08; Ru(s) 0.02 -0.01 -0.04"}, "run_times": ["a search for a fragment's poses with the learned potential PET-MAD (66 atoms): 228 s on 16 vCPUs (AMD EPYC).", "relaxations with a learned potential, and not DFT (66 atoms): 8 s on one shared H100.", "rev-vdW-DF2 relaxation of a slab, 4 runs (64 to 66 atoms): 22 to 85 s each on 16 vCPUs (AMD EPYC).", "rev-vdW-DF2 single point on a slab, with a search for lower electronic states, 3 runs (64 to 66 atoms): 13 to 338 s each on 16 vCPUs (AMD EPYC).", "r²SCAN+rVV10 single point on a slab, with a search for lower electronic states, 2 runs (64 to 66 atoms): 57 to 131 s each on 16 vCPUs (AMD EPYC).", "optB88-vdW single point on a slab, with a search for lower electronic states, 2 runs (64 to 66 atoms): 25 to 38 s each on 16 vCPUs (AMD EPYC).", "RPBE single point on a slab, with a search for lower electronic states, 2 runs (64 to 66 atoms): 15 to 41 s each on 16 vCPUs (AMD EPYC).", "rev-vdW-DF2 force constants of an adsorbate by finite differences in the DFT code (66 atoms): 131 s on 16 vCPUs (Intel Xeon)."]}